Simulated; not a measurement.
{"formula": "Cu(C9H6O2N3)2·4H2O", "space_group": "P-1", "property": "a calculation that gave no result", "of": {"calculation": "magnetocrystalline anisotropy", "settings": {"functional": "r2SCAN", "self-consistent": false}}, "method": {"name": "magnetocrystalline anisotropy, for the crystal as relaxed in r²SCAN+rVV10", "program": "dft"}, "notes": ["The remaining notes are on the crystal's structure and ground state.", "r²SCAN binds monovalent Cu in oxides too weakly against divalent Cu and the metal, by about 0.1 eV for each Cu atom in our test against measurement. So it makes Cu₂O unstable against CuO and Cu, though the real one is stable.", "Without a U, the gap in r²SCAN+rVV10 of a compound with moments on an open d shell can be several times too narrow.", "r²SCAN+rVV10 can choose the wrong magnetic order, or give one to a crystal that really has none."], "caution": "The crystal's structure or ground state is in some doubt; see the notes after the results.", "structure": {"cell": {"a": 6.122, "b": 6.78, "c": 11.851, "alpha": 82.87, "beta": 89.21, "gamma": 71.63}, "sites": [["Cu", "1a", 0, 0, 0], ["C", "2i", 0.0024, 0.7836, 0.4529], ["C", "2i", 0.0457, 0.8761, 0.2477], ["C", "2i", 0.0614, 0.3274, 0.3523], ["C", "2i", 0.148, 0.2426, 0.4618], ["C", "2i", 0.1749, 0.6139, 0.6716], ["C", "2i", 0.2368, 0.7345, 0.4766], ["C", "2i", 0.2833, 0.5142, 0.786], ["C", "2i", 0.3103, 0.0104, 0.7998], ["C", "2i", 0.3198, 0.6492, 0.5854], ["O", "2i", 0.1538, 0.5053, 0.8697], ["O", "2i", 0.2174, 0.2015, 0.0607], ["O", "2i", 0.2811, 0.7382, 0.0178], ["O", "2i", 0.4995, 0.4447, 0.7921], ["N", "2i", 0.0803, 0.1379, 0.6599], ["N", "2i", 0.0945, 0.044, 0.8418], ["N", "2i", 0.3087, 0.0667, 0.6894], ["H", "2i", 0.1009, 0.3041, 0.0996], ["H", "2i", 0.1781, 0.3515, 0.2861], ["H", "2i", 0.2311, 0.8224, 0.2469], ["H", "2i", 0.2381, 0.2864, -0.0091], ["H", "2i", 0.2526, 0.6324, 0.9761], ["H", "2i", 0.3303, 0.1953, 0.4817], ["H", "2i", 0.3539, 0.7624, 0.4118], ["H", "2i", 0.3665, 0.6642, 0.0905], ["H", "2i", 0.4665, 0.9424, 0.8519], ["H", "2i", 0.5011, 0.6075, 0.6061]], "relaxed_in": "r²SCAN+rVV10", "starting_structure": "a measured one from the Crystallography Open Database"}, "ground_state": {"method": "r²SCAN+rVV10", "program": "dft", "energy_above_hull_meV_per_atom": 205, "magnetic_order": "ferromagnetic", "kind_of_order_is_decided_in_this_method": false}, "notes_on_the_results": {"notes": ["The anisotropy is not settled, since second variation couldn't be solved, and self-consistent runs alone aren't made for an order of so low a symmetry. The finest k-mesh has 24 points, with a smearing of 0.05 eV.", "The remaining notes are on the crystal's structure and ground state.", "The magnetic order is undecided, since the lowest states are too close to rank with confidence.", "The gap depends on the order: in r²SCAN+rVV10 and on the same k-points, another state, with opposed spins and no net moment, has a gap that is 0.08 eV wider."]}, "run_times": {"this_calculation": ["r²SCAN single point with force-theorem magnetic anisotropy, stopped by an error (53 atoms, 24 k-points, spin-polarised): 1.7 min on 16 vCPUs (AMD EPYC).", "r²SCAN single point (53 atoms, 24 k-points, spin-polarised): 23 s on 16 vCPUs (AMD EPYC).", "pymatgen, Ewald sums of magnetic dipoles: 1 s on 4 vCPUs (Intel Xeon).", "Together these used 33 vCPU-minutes."]}}